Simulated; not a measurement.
{"formula": "ZnGa2O4", "space_group": "Fd-3m", "property": "relaxed structure and ground state", "method": {"name": "PBEsol", "program": "VASP 6.6.1", "in_general": "The crystal is relaxed with density functional theory in VASP, a plane-wave PAW code, using PBEsol, a GGA functional, with spin. DFT starts from a learned potential's guess (PET-MAD or PET-OMat) where that lies near the starting structure, and from the starting structure too where the guess goes far. A few collinear magnetic orders are tried wherever a moment survives, and the relaxation keeps the starting symmetry unless such an order lowers it. All this is at 0 K, for perfectly ordered crystals, without zero-point energy, spin–orbit coupling, a Hubbard U or long-range dispersion forces. VASP gives the energies, forces and stresses, and our own optimiser moves the atoms and the cell, with the stress corrected for the finite cutoff."}, "values": {"volume_Å3_per_atom": 10.4, "density_g_per_cm3": 6.13, "formation_energy_eV_per_atom": -1.855, "band_gap_eV": 2.47, "least_direct_gap_eV": 2.67, "magnetic_order": "none"}, "structure": {"origin_choice": 2, "cell": {"a": 8.35}, "sites": [["Zn", "8a", 0.125, 0.125, 0.125], ["Ga", "16d", 0.5, 0.5, 0.5], ["O", "32e", 0.2613, 0.2613, 0.2613]], "relaxed_in": "PBEsol", "starting_structure": "a calculated one from the Materials Project", "before_relaxation": {"space_group": "Fd-3m", "origin_choice": 2, "cell": {"a": 8.342}, "sites": [["Zn", "8a", 0.125, 0.125, 0.125], ["Ga", "16d", 0.5, 0.5, 0.5], ["O", "32e", 0.2615, 0.2615, 0.2615]]}}, "notes_on_the_results": {"notes": ["Relaxed ZnGa₂O₄: space group Fd-3m, 14 atoms in the primitive cell, 10.40 Å³ per atom, 6.13 g/cm³", "Neighbours: Zn has 4 O at 1.97 Å [ZnO₄ tetrahedron]. Ga has 6 O at 2.00 Å [GaO₆ octahedron, angles 84 to 96°]. O has 1 Zn at 1.97 Å and 3 Ga at 2.00 Å. The shortest Ga–Ga distance is 2.95 Å, Zn–Ga 3.46 Å and Zn–Zn 3.62 Å.", "Formation energy: −1.855 eV per atom, from hcp Zn (space group P6_3/mmc), α-Ga (space group Cmce) and O₂ molecules.", "Magnetism: no moments survive from a start with parallel spins.", "Band gap (PBEsol): 2.47 eV, indirect, from a point near k = (0.56, 0.56, 0) to Γ. The least direct gap is 2.67 eV, at Γ. Here k is in the reciprocal axes of the conventional cell."]}, "run_times": {"this_calculation": ["VASP, PBEsol single point, 2 runs (14 atoms): 22 s (3×3×3 k-mesh, spin-polarised, light settings) and 30 s (5×5×5 k-mesh) on 16 vCPUs (AMD EPYC).", "The learned potential PET-OMat, finite-difference Hessian to precondition DFT's relaxation (14 atoms): 9 s on 4 vCPUs (AMD EPYC).", "VASP, PBEsol relaxation (14 atoms, 3×3×3 k-mesh, 3 steps): 34 s on 16 vCPUs (AMD EPYC).", "VASP, PBEsol single point with band energies (14 atoms, 4×4×4 k-mesh, bands at 42 k-points): 61 s on 16 vCPUs (AMD EPYC).", "Together these used 40 vCPU-minutes."]}}